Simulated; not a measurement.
{"formula": "In2S3", "space_group": "R-3c", "property": "point defect", "of": {"defect": "Tm on In's site"}, "method": {"name": "HSE06 supercell at one k-point, with the atoms held where r²SCAN left them after a search in PBEsol, and corrected for its size, with the 4f electrons of Tm held in the core, as many as Tm³⁺ has", "program": "VASP 6.6.1, with our DFT code for the band gap and the permittivities, and pydefect 0.10.1 for the correction", "known_error": "This sort of defect wasn't checked systematically, but donors' levels deeper than 0.1 eV were 0.3 eV from measured ones on average, and anion vacancies' 0.5 eV; any level at which the 4f shell of Tm gains or loses an electron is missing, and so is any charge that needs one."}, "notes": ["Charges from +4 to −2 were calculated, in a supercell of 50 atoms whose images lie 9.6 Å apart. There, at one mean-value k-point, away from Γ, VASP relaxed 19 defect structures with PBEsol, and then, with r²SCAN, the best at each charge that the defect held. A relaxation stops, often at its first step in the second functional, once it is predicted to gain under 4 meV more in the first or 8 meV in the second, and that gain is counted. One that runs out of steps may have up to 50 meV left. The size correction (after Kumagai and Oba) uses a static permittivity of 17 to 22 by axis.", "An electron that might trap itself beside it wasn't sought. Only the nearest neighbours are listed, so longer bonds may be left out.", "The remaining notes are on the crystal's structure and ground state.", "The measured crystal that matches it was made under high pressure, and may be only metastable at normal pressure.", "A real form can lie above another if it is made at high pressure or temperature. DFT can also misrank two forms, as r²SCAN puts rutile above anatase, and hcp Co above bcc."], "caution": "Some of these results are doubtful; see the notes after them.", "values": {"host_band_gap_eV": 1.39, "stable_charges": null, "transition_levels": [{"charges": "+3/0", "above_valence_band_eV": null, "below_conduction_band_eV": null}]}, "structure": {"cell": {"a": 6.6, "c": 17.729}, "sites": [["In", "12c", 0, 0, 0.1456], ["S", "18e", 0.2996, 0, 0.25]], "relaxed_in": "r²SCAN", "starting_structure": "a measured one from the Crystallography Open Database"}, "ground_state": {"method": "r²SCAN", "program": "our DFT code", "energy_above_hull_meV_per_atom": 21, "magnetic_order": "none"}, "notes_on_the_results": {"notes": ["VASP then ran HSE06 on four of the defect's structures and on the perfect cell, with the atoms held. Those are the states that were stable in r²SCAN or might become so, and the hybrid hasn't tested any other charge. The valence-band top is the perfect cell's highest level, moved by r²SCAN's step from its k-point to the true top, and the gap of 1.4 eV is HSE06's by our DFT code.", "The study in r²SCAN has these doubts. The closed shell at a charge of +2 came out unstable beside a stable open one, from whose structure it wasn't started. So a lower form or spin of it may have been missed, and its energy and levels aren't settled. The hybrid ran only on its structures, so a level beside a charge of +2 isn't settled here either.", "As the Fermi level rises through the gap, the defect's charge seems to go from +3 to 0. (+3/0) isn't settled, and came out 0.22 eV above the valence-band top and 1.18 eV below the conduction-band bottom. It takes more than one electron at once (negative U), and there the charge +2 lies 0.55 eV higher and +1 lies 0.28 eV higher. No negative state was found to be stable in the gap.", "Counting from the valence-band top, the study from r²SCAN's energies, in the same gap, has (+3/0) at 0.14 eV. Not all of that study's levels are settled.", "At a charge of 0, it has 6 S at 2.64 to 2.73 Å, where In had 6 S at 2.57 to 2.71 Å. At a charge of +3, with one unpaired electron and 85% of the atoms' spin on two S, it has 6 S at 2.55 to 2.72 Å, where In had 6 S at 2.57 to 2.71 Å, and lies 0.4 Å off the site, and one S atom has moved 1.8 Å off its site.", "The 4f electrons of Tm are held in the core, so any band edge, level or trapping that they would bring is left out. That near the valence-band top, and at so high a charge, (+3/0) may not lie in the gap at all, given the error of the correction for the cell's size.", "The remaining notes are on the crystal's structure and ground state.", "The crystal lies 21 meV per atom above another structure of this formula, a measured one (COD 4000813) in space group I4_1/amd.", "At its size, the gap in r²SCAN is typically 20 to 40% too narrow, by our tests, and can be under half the real one."]}, "run_times": {"this_property": ["Our DFT code, r²SCAN single point (10 atoms, 50 k-points): 3 s on 4 vCPUs (AMD EPYC 9R45).", "Our DFT code, HSE06 single point with band energies (10 atoms, 4×4×4 k-mesh, bands at 2 k-points): 26 s on 16 vCPUs (AMD EPYC).", "Our DFT code, r²SCAN single point with band energies (10 atoms, 108 k-points, bands at 4 k-points): 4 s on 4 vCPUs (AMD EPYC 9R45).", "Our DFT code, r²SCAN DFPT Γ-point phonons, permittivity and Born charges with their ground state (10 atoms, 100 k-points, 8×8×8 k-mesh for the density and further k-points of its own for the field's response): 2.5 min on 4 vCPUs (Intel Xeon 6975P-C).", "pydefect, finite-size charge corrections, 27 runs: 2 to 4 s each on 4 vCPUs, summing to 71 s.", "Its runs, timed or not, include those on the perfect crystal, and the semilocal search for the defect's structures."]}}